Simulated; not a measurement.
{"formula": "LaYIr2B2N2", "space_group": "P4mm", "property": "relaxed structure and formation energy", "method": {"name": "r²SCAN", "program": "dft", "known_error": "On compounds other than oxides and halides in our tests, it missed measured formation enthalpies by 0.06 eV per atom and volumes by 1.6% on average. Its competing phases and elements may have used any of our builds. Put on one zero, their energies agreed within 0.13 meV per atom in nine of ten, but about one magnetic run in fifty ended in another state."}, "notes": ["A learned potential took the relaxation's first steps, and DFT finished it. No distortion of lower symmetry was looked for, except any that an order of spins or orbitals brings, so the crystal may be unstable against one.", "The values with spin–orbit coupling rest on a further run, with no atom moved. All the others leave it out.", "The hull is built from a list of measured and predicted phases of these elements, in the same method. Most of those were relaxed by a learned potential and then loosely by DFT, which in a few left the potential's cell as it was.", "In our tests the cohesive energies of 22 transition metals missed by 0.4 eV per atom on average, and a compound carries its elements' errors in proportion.", "The states at the Fermi level are averaged over about 0.1 eV.", "A label such as B1 counts that element's sites, in the structure's order.", "Our list of phases has no other structure of this formula, so none was compared."], "values": {"formation_energy_eV_per_atom": -1.248, "energy_above_hull_meV_per_atom": 20, "cohesive_energy_eV_per_atom": 6.78, "band_gap_eV": 0.0, "states_at_fermi_level_per_eV_per_atom": 0.21, "unenhanced_sommerfeld_coefficient_mJ_per_K2_per_mol_of_atoms": 0.49, "density_g_per_cm3": 10.11, "volume_Å3_per_atom": 13.59, "magnetic_order": "none", "formation_energy_with_spin_orbit_eV_per_atom": -1.244, "band_gap_with_spin_orbit_eV": 0.0, "states_at_fermi_level_with_spin_orbit_per_eV_per_atom": 0.2, "dimensions_of_bonding": 3, "is_polar": true, "nearest_neighbours_Å": {"B–N": 1.49, "Ir–B": 2.19, "Y–N": 2.35, "La–N": 2.41}, "neighbours": {"La": "5 N (1 at 2.41 and 4 at 2.69 Å), 5 B (4 at 3.02 and 1 at 3.62 Å), 4 Ir at 3.17 Å, 4 Y at 3.67 Å and 4 La at 3.80 Å [1 more B at 3.90 Å]", "Y": "5 N (1 at 2.35 and 4 at 2.69 Å), 5 B (4 at 3.03 and 1 at 3.66 Å), 4 Ir at 3.13 Å and 4 La at 3.67 Å [1 more B at 3.87 Å]", "Ir": "4 B (2 at 2.19 and 2 at 2.23 Å), 4 Ir at 2.69 Å, 2 Y at 3.13 Å and 2 La at 3.17 Å [IrB₄ tetrahedron, angles 105 to 120°]", "B1 and B2": "1 N at 1.49 to 1.51 Å and 4 Ir at 2.19 to 2.23 Å", "N1": "1 B at 1.49 Å, 1 La at 2.41 Å and 4 Y at 2.69 Å", "N2": "1 B at 1.51 Å, 1 Y at 2.35 Å and 4 La at 2.69 Å"}, "shortest_distances_of_other_pairs_Å": {"Y–Y": 3.8}, "lowest_mixture_of_other_formulas": [{"formula": "LaIrBN", "space_group": "P4/nmm", "share_of_atoms": 0.5, "formation_energy_eV_per_atom": -1.243, "structure_is_from": "OQMD"}, {"formula": "YIrBN", "space_group": "P4/nmm", "share_of_atoms": 0.5, "formation_energy_eV_per_atom": -1.295, "structure_is_from": "OQMD"}], "energy_above_that_mixture_meV_per_atom": 20}, "structure": {"cell": {"a": 3.802, "c": 7.522}, "sites": [["La", "1a", 0, 0, 0], ["Y", "1b", 0.5, 0.5, 0.3318], ["Ir", "2c", 0.5, 0, 0.6631], ["B", "1a", 0, 0, 0.5187], ["B", "1b", 0.5, 0.5, 0.8177], ["N", "1a", 0, 0, 0.3206], ["N", "1b", 0.5, 0.5, 0.019]], "relaxed_in": "r²SCAN", "before_relaxation": {"source": "a calculated one from the Open Quantum Materials Database", "space_group": "P4mm", "cell": {"a": 3.811, "c": 7.54}, "sites": [["La", "1a", 0, 0, 0], ["Y", "1b", 0.5, 0.5, 0.3313], ["Ir", "2c", 0.5, 0, 0.6631], ["B", "1a", 0, 0, 0.5168], ["B", "1b", 0.5, 0.5, 0.8194], ["N", "1a", 0, 0, 0.3193], ["N", "1b", 0.5, 0.5, 0.0193]]}}, "notes_on_the_results": {"notes": ["Through its 5 N, La shares edges with 4 La and 4 Y, and corners with 4 La (La–N–La 174°). Through its 5 N, Y shares edges with 4 La and 4 Y, and corners with 4 Y (Y–N–Y 176°). That count leaves out Ir and B.", "The formation energy is relative to double hcp La, hcp Y (ferromagnetic in r²SCAN, unlike the real metal; the moments lower that metal by about 40 meV per Y atom), fcc Ir, α-rhombohedral B and N₂ molecules.", "No lower state came from starting with parallel spins.", "Its electrons could fill whole bands, but these overlap the next by at least 1.05 eV."]}, "run_times": {"relaxation_and_ground_state": ["The learned potential PET-MAD, first guess at the structure, which DFT may not use (8 atoms): 21 s on 4 vCPUs (AMD EPYC).", "r²SCAN single point, 5 runs (8 atoms): from 7 s (294 k-points, light settings) to 15 s (810 k-points) on 4 vCPUs (AMD EPYC), summing to 54 s.", "r²SCAN relaxation (8 atoms, 384 k-points, 7 steps): 23 s on 4 vCPUs (AMD EPYC).", "r²SCAN relaxation (8 atoms, 810 k-points, 5 steps): 9 s on 16 vCPUs (AMD EPYC).", "r²SCAN single point with band energies (8 atoms, 400 k-points, bands at 175 k-points): 20 s on 4 vCPUs (AMD EPYC).", "r²SCAN single point with density of states (8 atoms, 216 k-points, 1,728-point k-mesh for the density of states): 12 s on 4 vCPUs (AMD EPYC).", "r²SCAN+SOC single point with density of states (8 atoms, 216 k-points, 1,728-point k-mesh for the density of states): 28 s on 16 vCPUs (Intel Xeon).", "Together these used 19 vCPU-minutes."]}}